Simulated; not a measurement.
{"formula": "Au5Bi4", "space_group": "I4/mmm", "property": "orbital make-up of the electronic states", "method": {"name": "r²SCAN, with Löwdin's projections of the states", "program": "our DFT code", "known_error": "In our tests on 61 crystals, our DFT code and VASP agreed within 0.05 eV on a centre and 1 point on a share nine times in ten, but another choice of orbitals often changes a share by 10 to 60% of itself, and typically moves a centre by 0.1 eV, or by 0.3 for an early metal's d and 0.7 for a metal's p."}, "notes": ["Our DFT code projects the states on free atoms' orbitals, made orthogonal by Löwdin's method, and our own script averages over energy, so counts and shares are approximate.", "A shell's centre is the mean energy of the middle 80% of its filled states, over all its element's atoms, and its marks are the means around their 10% and 90% points. Its count includes its share of the bonds, so a formally empty shell has one too.", "Energies are from the Fermi level, and states are counted down to −12 eV, or −17 for Bi 6s and Bi 6p. A shell may have gaps between its marks, so its centre is a mean and needn't be a level. Weight in a distant band can pull a mark far out, and the centre too.", "Densities of states are of both spins, and are converged to about 5%, except beside narrow peaks and in dips. Those at the Fermi level are averaged over about 0.1 eV, so beside a steep edge they take in its tail.", "The rest of the states lies in shells that aren't named, such as most elements' outer s, or in no orbital, as between the atoms. Most metals' empty p shells aren't projected on, so their neighbours' counts and shares take in part of that weight.", "These states are calculated without spin–orbit coupling, which would split Au 5d and Bi 6p."], "structure": {"cell": {"a": 9.798, "c": 4.423}, "sites": [["Au", "2a", 0, 0, 0], ["Au", "8h", 0.331, 0.331, 0], ["Bi", "8i", 0.2921, 0, 0]], "relaxed_in": "r²SCAN", "starting_structure": "a calculated one from the Alexandria database"}, "values": {"filled_shells": {"Au 5d": {"electrons_per_atom": 9.7, "centre_eV": -4.5, "lower_mark_eV": -5.7, "upper_mark_eV": -3.1}, "Bi 6s": {"electrons_per_atom": 1.9, "centre_eV": -11.04, "lower_mark_eV": -12.6, "upper_mark_eV": -4.2}, "Bi 6p": {"electrons_per_atom": 3.2, "centre_eV": -3.43, "lower_mark_eV": -6.7, "upper_mark_eV": -0.6}}, "states_at_the_fermi_level_per_eV_per_atom": 0.32, "mean_states_per_eV_per_atom_in_ranges_from_the_fermi_level": {"−1.5 to 0 eV": 0.42, "−0.3 to 0 eV": 0.32, "0 to 0.3 eV": 0.31, "0 to 1.5 eV": 0.39}, "shares_at_the_fermi_level_percent": {"Bi 6p": 63, "Au 5d": 12, "Bi 6s": 2, "the rest": 22}, "states_at_the_fermi_level_per_eV_per_atom_of_its_element": {"Au 5d": 0.07, "Bi 6s": 0.018, "Bi 6p": 0.46}}, "ground_state": {"method": "r²SCAN", "program": "our DFT code", "energy_above_hull_meV_per_atom": 108, "magnetic_order": "none"}, "notes_on_the_results": {"notes": ["Within 1.5 eV of the Fermi level the density of states, per eV and atom and averaged over about 0.1 eV, is highest (0.55) at the upper end of that range. Within 1.5 eV of the Fermi level it is lowest (0.26) at +0.40 eV.", "The remaining notes are on the crystal's structure and ground state.", "Spin–orbit coupling takes the ground state's density of states at the Fermi level from 0.32 to 0.39 per eV per atom."]}, "run_times": {"this_property": ["Our DFT code, r²SCAN single point with density of states (9 atoms, 9×9×9 k-mesh, 16×16×16 k-mesh for the density of states): 54 s on 16 vCPUs (Intel Xeon)."]}}